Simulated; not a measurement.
{"formula": "CsSrF3", "space_group": "R-3c", "property": "band gap", "method": {"name": "HSE06, without phonons or spin–orbit coupling, but for the values that name the coupling", "program": "dft"}, "notes": ["Coordinates of k are in the reciprocal axes of the conventional cell."], "values": {"band_gap_eV": 8.48, "gap_type": "indirect, but nearly direct", "valence_top_at": "zone-boundary point k = (0, 0.5, 1)", "conduction_bottom_at": "Γ", "least_direct_gap_eV": 8.5, "least_direct_gap_at": "Γ", "band_gap_with_spin_orbit_eV": 8.45}, "structure": {"cell": {"a": 6.746, "c": 16.328}, "sites": [["Cs", "6a", 0, 0, 0.25], ["Sr", "6b", 0, 0, 0], ["F", "18e", 0.4559, 0, 0.25]], "relaxed_in": "r²SCAN", "starting_structure": "a calculated one from the Open Quantum Materials Database"}, "ground_state": {"method": "r²SCAN", "program": "dft", "energy_above_hull_meV_per_atom": 15, "band_gap_eV": 7.27, "magnetic_order": "none"}, "notes_on_the_results": {"notes": ["The gap with spin–orbit coupling is HSE06's, less the 0.03 eV that the coupling takes from the gap in r²SCAN on this structure."], "on_the_method": {"known_error": "In our tests on 19 halides to which it gave over 6 eV, HSE06 was 2 eV narrower than the measured gap on average."}}, "run_times": {"this_property": ["HSE06 single point with band energies (10 atoms, 3×3×3 k-mesh, bands at 4 k-points): 9 s on 16 vCPUs (Intel Xeon).", "r²SCAN+SOC single point with band energies (10 atoms, 50 k-points, with a search for the band edges over many further k-points): 9 s on 16 vCPUs (Intel Xeon).", "Together these used 4.8 vCPU-minutes.", "Of these, the runs added for a study of the band edges with spin–orbit coupling (methods run: r²SCAN+SOC) used 2.4 vCPU-minutes.", "A calculation may also rest on runs that weren't added for it."]}}